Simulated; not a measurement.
{"formula": "La8Rh5Ag", "space_group": "I-4", "property": "Bader charges", "method": {"name": "r²SCAN, with Bader's analysis of the density", "program": "our DFT code", "known_error": "In our tests on over 100 crystals, our DFT code's and VASP's mean charges of an element differed by 0.01 e in the median, and by about 0.3 e at most, in perchlorates, where our DFT code's match a calculation with all the electrons."}, "notes": ["A Bader charge is not an oxidation state: in a salt it's usually smaller, and in an alloy it also counts how the atoms share the space.", "Our own script averages the atoms' charges, and gives any maximum of the density on a bond between two like atoms of a non-metal or metalloid to those atoms.", "Electrons between the atoms, as in an electride, count as an atom's unless the density has a maximum there."], "structure": {"cell": {"a": 9.176, "c": 8.892}, "sites": [["La", "8g", 0.052, 0.2979, 0.9238], ["La", "8g", 0.0611, 0.1833, 0.3286], ["Rh", "2a", 0, 0, 0], ["Rh", "8g", 0.1352, 0.2446, 0.6241], ["Ag", "2c", 0, 0.5, 0.25]], "relaxed_in": "r²SCAN", "starting_structure": "a calculated one from the Alexandria database"}, "values": {"mean_charges_e": {"La": 1.23, "Rh": -1.72, "Ag": -1.21}, "mean_basin_volumes_Å3": {"La": 24.0, "Rh": 30.2, "Ag": 30.7}}, "ground_state": {"method": "r²SCAN", "program": "our DFT code", "energy_above_hull_meV_per_atom": 4, "magnetic_order": "none"}, "run_times": {"this_property": ["Our DFT code, r²SCAN single point with Bader charges (14 atoms, 256 k-points): 27 s on 16 vCPUs (AMD EPYC)."]}}